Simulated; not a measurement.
{"formula": "Y2Cr4Al3C3", "space_group": "C2/c", "property": "magnetic ground state among collinear orders", "method": {"name": "r²SCAN", "program": "dft", "known_error": "On metals of V to Ni other than oxides and halides in our tests, it told rightly whether a magnet has a net moment or is an antiferromagnet in 82 of 96, made strong magnets' net moments 14% too large on average, and gave moments to 13 of 22 that have no magnetic order. Its competing phases and elements may have used any of our builds. Put on one zero, their energies agreed within 0.13 meV per atom in nine of ten, but about one magnetic run in fifty ended in another state."}, "notes": ["The moments are spins alone, and a site's is that within a sphere whose radius is about 0.4 of its atom's shortest bond.", "A label such as Cr1 counts that element's sites, in the structure's order.", "Plain r²SCAN's moments in the antiferromagnetic metals that we tested were about right where the measured ones are large, but 1 to 2 μB too high where those are about 2 μB or less. Plain r²SCAN also gives moments, small or large, to many metals that have no magnetic order."], "caution": "Some of these results are doubtful; see the notes after them.", "structure": {"cell": {"a": 9.305, "b": 5.379, "c": 13.598, "beta": 103.14}, "sites": [["Y", "8f", 0.0402, 0.079, 0.883], ["Cr", "8f", 0.1075, 0.4046, 0.0725], ["Cr", "8f", 0.232, 0.4226, 0.4276], ["Al", "4e", 0, 0.4228, 0.25], ["Al", "8f", 0.2483, 0.1652, 0.2503], ["C", "4c", 0.25, 0.25, 0], ["C", "8f", 0.09, 0.2705, 0.4999]], "relaxed_in": "r²SCAN", "starting_structure": "a calculated one from the Open Quantum Materials Database"}, "values": {"magnetic_order": "antiferromagnetic", "kind_of_order_is_decided_in_this_method": true, "net_moment_μB_per_formula_unit": 0.0, "site_moments_μB": {"Cr1": [1.53, -1.53], "Cr2": [1.54, -1.54], "Al1": [0.06, -0.06], "Al2": [0.05, -0.05]}, "list_of_orders": [{"order": "the ground state's order (spins opposed in all of the Cr1–Cr1 pairs at 2.63 Å, all of the Cr2–Cr2 pairs at 2.63 Å and none of the Cr1–Cr2 pairs at 4.73 Å)", "energy_meV_per_magnetic_atom": -33}, {"order": "spins opposed in half of the Cr1–Cr1 pairs at 2.63 Å, half of the Cr2–Cr2 pairs at 2.63 Å and half of the Cr1–Cr2 pairs at 4.73 Å", "energy_meV_per_magnetic_atom": -13.8}, {"order": "spins opposed in all of the Cr1–Cr1 pairs at 2.63 Å, all of the Cr2–Cr2 pairs at 2.63 Å and all of the Cr1–Cr2 pairs at 4.73 Å", "energy_meV_per_magnetic_atom": -8.8}, {"order": "parallel spins", "energy_meV_per_magnetic_atom": 0}]}, "ground_state": {"method": "r²SCAN", "program": "dft", "energy_above_hull_meV_per_atom": 0}, "notes_on_the_results": {"notes": ["By their coarse meshes of k-points, the list's energies can be several meV off.", "Spins are opposed in all of the Cr1–Cr2 pairs at 2.67 Å and in all of the Cr2–Cr2 pairs at 2.67 Å. The spins form (001) layers 1.9 to 4.7 Å apart, two up and two down.", "This is the lowest state found from 59 collinear starts. The list's distances and energies, per Cr, are from rougher runs with fewer k-points, on the structure relaxed from parallel spins. With the two compared states relaxed and with the full k-points, this state lies 40 meV per Cr below parallel spins. The list leaves out further states, from −7.7 up."]}}